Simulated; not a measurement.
{"material": "amorphous SiO₂/largely crystalline HfO₂ with an oxide layer of 50% Mg and 50% U", "family": "dipole layers between amorphous silica and largely crystalline hafnia", "design": {"dopant": "U", "codopant": "Mg", "share": 50}, "added_cations_1e14_per_cm2": {"Mg": 3.63, "U": 3.63}, "method": "Learned potentials made this structure. NEP89 quenched the two films, and PET-MAD relaxed them, and then, with every mass set to 25 u, melted the middle of the stack at 5000 K, held it at 3200 K for 4.5 ps, cooled it to 1400 K in 9 ps and then to 100 K, and relaxed it. r²SCAN at 500 eV (PAW, Γ point, dipole correction) then relaxed it for up to 12 steps, towards 0.12 eV/Å. Atoms tagged 0 stayed where the potentials put them, and those tagged 2 moved as one body. The undoped stacks' and crystalline oxides' values were calculated beforehand in the DFT code, with the same PAW files. A threshold shift is the vacuum step of a blank, which is the same stack with a layer of HfO₂, less this stack's.", "check_against_measurements": "This method missed its check: for six elements, differences between mean shifts were 0.32 V off, where 0.25 was allowed and predicting no change gives 0.44. That supports a large change's direction, and not its size. The other quantities are unchecked. No measured shift was compared for U.", "limits": "There is no silicon channel, gate metal or fixed charge, and the layer was put at the interface by hand. The potentials have no explicit long-range electrostatics. PET-MAD's energies favour large dipoles more than r²SCAN's do, so it probably exaggerates differences between layers. The slab's free faces can set its gap. The melt's height is fixed by an assumed volume for each oxide, which the added thickness mostly repeats.", "note": "This is one small glass. Its step scatters from glass to glass by 0.6 to 1.2 V, depending on the layer, so only the mean of many is a prediction. A state's shares are as the DFT code divides it among the atoms, and another division would give other shares.", "zero_of_the_shifts": "The blank only adds HfO₂ to HfO₂, which should shift nothing, yet its vacuum step lies 0.26 ± 0.05 V from that of the stack with no layer, for an unknown cause. So the zero of these shifts is unsure by about that much, and those from the blank were mostly more negative than the measured ones.", "threshold_shift_of_all_cells_V": {"mean": -0.366, "standard_error": 0.068, "cells": 126, "mean_from_the_stack_with_no_layer": -0.092}, "r2SCAN": {"vacuum_step_hafnia_less_silica_eV": -1.794, "slab_gap_eV": 1.408, "highest_filled_state_shares": {"O": 0.69, "Si": 0.0, "Hf": 0.0, "Mg": 0.01, "U": 0.29}, "lowest_empty_state_shares": {"O": 0.11, "Si": 0.0, "Hf": 0.01, "Mg": 0.0, "U": 0.88}, "threshold_shift_V": 0.202, "largest_force_left_eV_per_angstrom": 0.081, "dopants": {"Mg": {"effective_coordination_number": 3.89, "oxygen_bond_angstrom": 2.014, "share_of_its_oxygens_on_Si": 0.67, "share_of_its_oxygens_on_Hf": 0.25}, "U": {"effective_coordination_number": 3.57, "oxygen_bond_angstrom": 1.963, "share_of_its_oxygens_on_Si": 0.06, "share_of_its_oxygens_on_Hf": 0.71}}, "Si_O_Si_bridges": 44, "oxygens_on_one_Si": 8, "O_O_bonds": 0}, "structure_from_the_learned_potentials": {"cell_angstrom": [10.5, 10.5, 29.0], "elements": "O O O Si O Si O Si O O O Si Si O Si O Si O O Si O O O Si Si O O O Si Si O Si O Si O Si O Si O Si O O Si O Si O O O O Si O O O O O O O O O O Si O Si O Si O O O O O Si O O O O O Hf O Hf Hf Hf Hf O O O O Hf O O Hf O O Hf O O Hf O O Hf O O O Hf O O O O Hf O Hf Hf O O O Hf O Hf O Hf O Hf O O Hf O O O O O O O O O O Hf Hf O Hf O Hf O O Hf O Mg Mg O O O O U O O U O O O O O U U Mg Mg O O O O O", "tags": "000101100101110000010110110111000110101010011011010010101100001101010001111121112211212122222212221121112121221222111212111222212112112122122112111111111111111111111111", "positions_angstrom": [[5.747, 2.725, 7.559], [1.735, 3.892, 5.59], [0.318, 4.396, 7.737], [6.602, 2.709, 8.927], [6.294, 5.914, 7.419], [6.067, 2.119, 11.709], [0.944, 6.629, 9.244], [0.259, 4.372, 6.109], [9.318, 0.576, 5.328], [3.174, 5.851, 11.977], [5.131, 6.697, 5.323], [1.244, 9.688, 11.865], [0.722, 5.013, 9.182], [4.785, 1.267, 12.184], [8.843, 1.992, 5.989], [10.344, 5.91, 5.706], [7.461, 5.685, 8.521], [9.013, 8.357, 5.968], [1.593, 8.544, 7.692], [6.75, 8.123, 10.499], [6.5, 4.325, 5.368], [5.632, 8.919, 9.616], [0.066, 10.168, 12.796], [5.953, 2.95, 5.97], [1.54, 8.127, 9.282], [6.036, 7.777, 11.901], [3.918, 0.04, 8.555], [2.084, 4.419, 9.885], [2.427, 4.508, 11.49], [4.248, 8.957, 8.866], [9.634, 3.344, 5.499], [9.035, 6.769, 6.17], [1.346, 0.962, 8.361], [3.185, 1.508, 12.446], [10.345, 2.518, 11.958], [6.416, 5.857, 5.79], [0.794, 9.053, 10.372], [2.049, 9.017, 6.21], [7.239, 1.202, 9.022], [10.226, 0.905, 8.392], [6.407, 3.313, 12.731], [4.352, 7.884, 7.662], [3.193, 3.701, 6.318], [9.994, 4.56, 10.125], [7.713, 3.948, 13.432], [0.735, 9.336, 5.352], [3.118, 8.246, 9.842], [8.396, 2.703, 14.289], [9.304, 1.963, 7.558], [10.076, 4.02, 11.664], [8.743, 6.346, 7.743], [9.842, 10.011, 7.665], [2.375, 0.374, 11.59], [4.4, 3.028, 5.405], [7.2, 6.703, 9.779], [3.531, 5.275, 6.799], [5.715, 2.824, 10.272], [2.942, 3.068, 11.978], [7.236, 1.981, 5.654], [2.794, 10.474, 6.317], [9.833, 9.723, 6.065], [7.792, 6.409, 5.215], [8.047, 0.432, 10.24], [6.179, 9.581, 16.44], [3.943, 6.858, 6.425], [9.599, 0.8, 9.886], [7.516, 4.09, 8.838], [4.282, 8.371, 13.968], [2.828, 7.73, 5.612], [3.059, 2.506, 7.44], [2.815, 0.906, 7.67], [7.905, 9.312, 10.451], [5.925, 2.758, 20.168], [4.825, 4.082, 15.017], [10.345, 9.071, 17.203], [1.695, 6.773, 14.93], [0.435, 5.561, 23.355], [3.104, 0.145, 18.986], [2.153, 1.522, 15.88], [0.357, 1.996, 19.478], [2.186, 8.226, 22.25], [7.434, 5.562, 23.355], [8.678, 0.754, 16.287], [5.504, 0.518, 19.017], [7.436, 6.814, 21.771], [1.868, 8.111, 19.807], [9.184, 8.225, 22.253], [6.118, 5.606, 19.275], [7.433, 4.09, 21.967], [5.682, 2.974, 22.257], [0.434, 9.34, 21.967], [9.183, 4.414, 23.782], [7.436, 0.309, 23.361], [7.432, 1.563, 21.779], [7.432, 1.201, 11.553], [0.434, 0.308, 23.361], [5.689, 9.662, 23.782], [2.184, 4.412, 23.784], [8.397, 9.271, 16.981], [9.864, 4.946, 15.84], [7.437, 9.343, 21.964], [0.278, 1.977, 15.145], [7.355, 0.987, 19.645], [5.629, 8.027, 20.17], [5.679, 1.606, 23.733], [10.122, 3.259, 17.931], [2.183, 6.854, 23.722], [0.139, 6.524, 19.723], [5.684, 6.857, 23.724], [3.933, 5.562, 23.353], [4.537, 10.181, 17.375], [3.931, 4.088, 21.964], [9.182, 9.66, 23.785], [9.186, 1.604, 23.733], [1.277, 9.734, 18.378], [1.155, 1.236, 17.671], [7.459, 4.073, 19.145], [2.182, 1.602, 23.735], [8.099, 6.065, 15.995], [5.682, 4.416, 23.779], [3.996, 1.804, 19.679], [6.003, 6.891, 15.535], [7.818, 9.722, 18.885], [2.182, 2.971, 22.26], [0.434, 6.813, 21.769], [3.935, 6.814, 21.769], [2.187, 9.66, 23.78], [0.013, 0.095, 19.594], [9.187, 6.855, 23.727], [2.29, 3.591, 16.173], [8.873, 5.462, 19.617], [0.434, 1.562, 21.778], [2.154, 2.647, 20.137], [6.822, 9.912, 13.653], [9.182, 2.974, 22.258], [1.356, 5.45, 16.317], [3.931, 1.563, 21.777], [5.687, 8.226, 22.25], [8.992, 2.653, 20.176], [3.936, 0.309, 23.36], [3.939, 9.342, 21.966], [9.304, 7.932, 20.157], [7.387, 7.26, 19.588], [0.434, 4.088, 21.967], [1.554, 6.559, 13.023], [2.516, 8.615, 14.743], [3.366, 5.74, 17.235], [4.125, 8.18, 18.052], [2.024, 8.422, 12.629], [7.574, 2.214, 18.123], [9.151, 2.666, 16.322], [4.13, 1.645, 16.747], [0.707, 6.407, 17.873], [6.288, 8.382, 14.415], [2.813, 1.315, 14.003], [7.383, 5.167, 14.389], [2.669, 9.914, 16.318], [7.421, 4.473, 17.134], [8.738, 4.587, 12.352], [3.724, 6.775, 19.268], [4.464, 3.926, 16.739], [4.008, 7.689, 12.049], [9.907, 1.363, 13.38], [2.448, 5.572, 19.895], [8.336, 8.026, 15.258], [4.134, 3.578, 18.551], [0.924, 4.872, 12.234], [7.913, 7.304, 17.665]]}, "structure_after_r2SCAN": {"cell_angstrom": [10.5, 10.5, 29.0], "elements": "O O O Si O Si O Si O O O Si Si O Si O Si O O Si O O O Si Si O O O Si Si O Si O Si O Si O Si O Si O O Si O Si O O O O Si O O O O O O O O O O Si O Si O Si O O O O O Si O O O O O Hf O Hf Hf Hf Hf O O O O Hf O O Hf O O Hf O O Hf O O Hf O O O Hf O O O O Hf O Hf Hf O O O Hf O Hf O Hf O Hf O O Hf O O O O O O O O O O Hf Hf O Hf O Hf O O Hf O Mg Mg O O O O U O O U O O O O O U U Mg Mg O O O O O", "tags": "000101100101110000010110110111000110101010011011010010101100001101010001111121112211212122222212221121112121221222111212111222212112112122122112111111111111111111111111", "positions_angstrom": [[5.747, 2.725, 7.559], [1.735, 3.892, 5.59], [0.318, 4.396, 7.737], [6.607, 2.71, 8.916], [6.294, 5.914, 7.419], [6.042, 2.096, 11.67], [0.946, 6.629, 9.243], [0.259, 4.372, 6.109], [9.318, 0.576, 5.328], [3.17, 5.867, 11.934], [5.131, 6.697, 5.323], [1.23, 9.704, 11.81], [0.728, 5.017, 9.167], [4.76, 1.228, 12.117], [8.843, 1.992, 5.989], [10.344, 5.91, 5.706], [7.461, 5.685, 8.521], [9.013, 8.357, 5.968], [1.593, 8.544, 7.692], [6.759, 8.131, 10.477], [6.5, 4.325, 5.368], [5.618, 8.916, 9.622], [0.063, 10.165, 12.767], [5.953, 2.95, 5.97], [1.532, 8.127, 9.27], [6.054, 7.788, 11.89], [3.918, 0.04, 8.555], [2.089, 4.417, 9.856], [2.432, 4.516, 11.455], [4.241, 8.959, 8.858], [9.634, 3.344, 5.499], [9.035, 6.769, 6.17], [1.346, 0.962, 8.361], [3.161, 1.5, 12.345], [10.383, 2.512, 11.913], [6.416, 5.857, 5.79], [0.76, 9.052, 10.34], [2.049, 9.017, 6.21], [7.238, 1.2, 8.998], [10.226, 0.905, 8.392], [6.359, 3.287, 12.704], [4.352, 7.884, 7.662], [3.193, 3.701, 6.318], [9.997, 4.567, 10.098], [7.686, 3.928, 13.35], [0.735, 9.336, 5.352], [3.108, 8.251, 9.836], [8.393, 2.689, 14.197], [9.304, 1.963, 7.558], [10.085, 4.008, 11.621], [8.743, 6.346, 7.743], [9.842, 10.011, 7.665], [2.34, 0.391, 11.475], [4.4, 3.028, 5.405], [7.199, 6.708, 9.773], [3.531, 5.275, 6.799], [5.698, 2.816, 10.245], [2.959, 3.076, 11.932], [7.236, 1.981, 5.654], [2.794, 10.474, 6.317], [9.833, 9.723, 6.065], [7.792, 6.409, 5.215], [8.045, 0.436, 10.216], [6.24, 9.618, 16.291], [3.943, 6.858, 6.425], [9.599, 0.802, 9.885], [7.516, 4.09, 8.838], [4.292, 8.438, 13.913], [2.828, 7.73, 5.612], [3.059, 2.506, 7.44], [2.815, 0.906, 7.67], [7.906, 9.318, 10.426], [6.027, 2.817, 20.046], [4.72, 4.239, 14.794], [10.433, 9.112, 17.079], [1.705, 6.797, 14.852], [0.518, 5.612, 23.224], [3.211, 0.23, 18.842], [2.2, 1.577, 15.772], [0.443, 2.034, 19.353], [2.269, 8.276, 22.12], [7.517, 5.613, 23.224], [8.765, 0.781, 16.178], [5.603, 0.626, 18.82], [7.518, 6.865, 21.641], [1.979, 8.158, 19.679], [9.267, 8.276, 22.122], [6.178, 5.69, 19.188], [7.516, 4.141, 21.836], [5.764, 3.025, 22.126], [0.516, 9.391, 21.837], [9.266, 4.465, 23.652], [7.519, 0.36, 23.23], [7.515, 1.614, 21.649], [7.422, 1.21, 11.52], [0.517, 0.36, 23.231], [5.772, 9.713, 23.652], [2.267, 4.463, 23.654], [8.492, 9.305, 16.844], [9.858, 4.972, 15.74], [7.52, 9.394, 21.833], [0.299, 2.079, 15.08], [7.445, 1.045, 19.511], [5.676, 8.098, 20.01], [5.762, 1.657, 23.603], [10.207, 3.296, 17.78], [2.265, 6.905, 23.592], [0.205, 6.574, 19.608], [5.767, 6.908, 23.594], [4.016, 5.612, 23.222], [4.614, 10.271, 17.22], [4.014, 4.139, 21.834], [9.265, 9.712, 23.655], [9.269, 1.655, 23.603], [1.381, 9.784, 18.233], [1.24, 1.294, 17.563], [7.51, 4.141, 19.041], [2.264, 1.653, 23.605], [8.067, 6.113, 15.885], [5.764, 4.467, 23.648], [4.083, 1.882, 19.547], [6.063, 6.913, 15.46], [7.903, 9.792, 18.743], [2.265, 3.022, 22.129], [0.517, 6.864, 21.639], [4.017, 6.865, 21.639], [2.27, 9.71, 23.65], [0.131, 0.135, 19.473], [9.27, 6.906, 23.596], [2.37, 3.646, 16.055], [8.943, 5.51, 19.493], [0.517, 1.612, 21.647], [2.243, 2.709, 19.997], [6.879, 9.967, 13.58], [9.265, 3.025, 22.128], [1.35, 5.462, 16.204], [4.014, 1.614, 21.647], [5.77, 8.276, 22.12], [9.069, 2.695, 20.041], [4.019, 0.36, 23.23], [4.022, 9.392, 21.836], [9.387, 7.989, 20.022], [7.466, 7.326, 19.468], [0.517, 4.14, 21.837], [1.542, 6.59, 12.942], [2.514, 8.662, 14.668], [3.448, 5.769, 17.126], [4.137, 8.26, 17.906], [2.032, 8.451, 12.567], [7.701, 2.274, 17.989], [9.159, 2.72, 16.214], [4.21, 1.708, 16.497], [0.788, 6.432, 17.77], [6.321, 8.422, 14.3], [2.761, 1.275, 13.887], [7.388, 5.148, 14.305], [2.695, 9.974, 16.233], [7.368, 4.514, 17.032], [8.707, 4.536, 12.259], [3.828, 6.853, 19.149], [4.531, 4.013, 16.531], [4.005, 7.71, 12.002], [9.913, 1.363, 13.324], [2.548, 5.645, 19.751], [8.394, 8.042, 15.135], [4.314, 3.593, 18.354], [0.926, 4.87, 12.203], [7.991, 7.354, 17.563]]}, "run_times": ["melt and quench of 2 cells with the learned potential PET-MAD, 64 runs (168 atoms): 2,465 to 4,937 s each on 4 vCPUs (AMD EPYC, Intel Xeon).", "r²SCAN relaxation, 128 runs (168 atoms): 427 to 2,432 s each on 16 vCPUs (AMD EPYC, Intel Xeon).", "HSE06 single point, 4 runs (168 atoms): 837 to 1,033 s each on 16 vCPUs (AMD EPYC)."]}